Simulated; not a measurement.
{"formula": "BaBi2", "space_group": "P2_1/m", "property": "orbital make-up of the electronic states", "method": {"name": "r²SCAN+rVV10, with Löwdin's projections of the states", "program": "our DFT code", "known_error": "In our tests on 61 crystals, our DFT code and VASP agreed within 0.05 eV on a centre and 1 point on a share nine times in ten, but another choice of orbitals often changes a share by 10 to 60% of itself, and typically moves a centre by 0.1 eV, or by 0.3 for an early metal's d and 0.7 for a metal's p."}, "notes": ["Our DFT code projects the states on free atoms' orbitals, made orthogonal by Löwdin's method, and our own script averages over energy, so counts and shares are approximate.", "A shell's centre is the mean energy of the middle 80% of its filled states, over all its element's atoms, and its marks are the means around their 10% and 90% points. Its count includes its share of the bonds, so a formally empty shell has one too.", "Energies are from the Fermi level, and states are counted down to −17 eV. A shell may have gaps between its marks, so its centre is a mean and needn't be a level. Weight in a distant band can pull a mark far out, and the centre too.", "Densities of states are of both spins, and are converged to about 5%, except beside narrow peaks and in dips. Those at the Fermi level are averaged over about 0.1 eV, so beside a steep edge they take in its tail.", "The rest of the states lies in shells that aren't named, such as most elements' outer s, or in no orbital, as between the atoms. Most metals' empty p shells aren't projected on, so their neighbours' counts and shares take in part of that weight.", "The empty d shell of Ba is projected on for the shares, and not for the counts.", "The d shell of Ba is wide enough to take in part of the neighbours' states, so its weight at the Fermi level can be too high.", "These states are calculated without spin–orbit coupling, which would split Ba 5p and Bi 6p."], "caution": "The crystal's structure or ground state is in some doubt; see the notes after the results.", "values": {"filled_shells": {"Ba 5p": {"electrons_per_atom": 6.0, "centre_eV": -14.13, "lower_mark_eV": -14.3, "upper_mark_eV": -13.6}, "Bi 6s": {"electrons_per_atom": 1.9, "centre_eV": -10.88, "lower_mark_eV": -12.4, "upper_mark_eV": -8.4}, "Bi 6p": {"electrons_per_atom": 3.7, "centre_eV": -2.42, "lower_mark_eV": -5.3, "upper_mark_eV": -1.0}}, "states_at_the_fermi_level_per_eV_per_atom": 0.12, "mean_states_per_eV_per_atom_in_ranges_from_the_fermi_level": {"−1.5 to 0 eV": 0.41, "−0.3 to 0 eV": null, "0 to 0.3 eV": 0.25, "0 to 1.5 eV": 0.58}, "shares_at_the_fermi_level_percent": {"Bi 6p": 74, "Ba 5d": 16, "Bi 6s": 5, "the rest": 5}, "states_at_the_fermi_level_per_eV_per_atom_of_its_element": {"Ba 5d": 0.057, "Bi 6s": 0.009, "Bi 6p": 0.13}}, "structure": {"cell": {"a": 5.268, "b": 4.604, "c": 9.479, "beta": 102.7}, "sites": [["Ba", "2e", 0.0828, 0.25, 0.207], ["Bi", "2e", 0.4546, 0.25, 0.8871], ["Bi", "2e", 0.6814, 0.25, 0.4776]], "relaxed_in": "r²SCAN+rVV10", "starting_structure": "a calculated one, made by putting other elements into a structure from the Materials Project or the Crystallography Open Database and relaxing it with the learned potential PET-OMat"}, "ground_state": {"method": "r²SCAN+rVV10", "program": "our DFT code", "energy_above_hull_meV_per_atom": 0, "magnetic_order": "none"}, "notes_on_the_results": {"notes": ["No value is given for the mean density of states from −0.3 to 0 eV, since the k-mesh may be too coarse for it.", "Within 1.5 eV of the Fermi level the density of states, per eV and atom and averaged over about 0.1 eV, is highest (0.88) at the lower end of that range.", "The remaining notes are on the crystal's structure and ground state.", "Learned potentials relaxed some other structures of this formula and put them higher, and DFT didn't calculate them, so one may still be lower."]}, "run_times": {"this_property": ["Our DFT code, r²SCAN+rVV10 single point with density of states, 2 runs (6 atoms, 224 k-points, 1,274-point k-mesh for the density of states): 30 to 34 s each on 16 vCPUs (AMD EPYC).", "Of these, the runs added for the analysis of the shells (methods run: r²SCAN+rVV10) used 9.1 vCPU-minutes.", "Of these, the runs added for the analysis of the Fermi level (methods run: r²SCAN+rVV10) used 8.0 vCPU-minutes.", "A calculation may also rest on runs that weren't added for it."]}}